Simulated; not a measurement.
{"formula": "Bi12AlO20", "space_group": "I23", "property": "Bader charges", "method": {"name": "r²SCAN, with Bader's analysis of the density", "program": "our DFT code", "known_error": "In our tests on over 100 crystals, our DFT code's and VASP's mean charges of an element differed by 0.01 e in the median, and by about 0.3 e at most, in perchlorates, where our DFT code's match a calculation with all the electrons."}, "notes": ["Sites are numbered by element in the order of the structure's list, and are given only where an element's atoms differ by 0.05 e or more.", "A Bader charge is not an oxidation state: in a salt it's usually smaller, and in an alloy it also counts how the atoms share the space.", "Our own script averages the atoms' charges, and gives any maximum of the density on a bond between two like atoms of a non-metal or metalloid to those atoms.", "Electrons between the atoms, as in an electride, count as an atom's unless the density has a maximum there.", "The values leave out spin–orbit coupling."], "caution": "The crystal's structure or ground state is in some doubt; see the notes after the results.", "structure": {"cell": {"a": 10.104}, "sites": [["Bi", "24f", 0.0106, 0.1747, 0.3156], ["Al", "2a", 0, 0, 0], ["O", "8c", 0.1914, 0.1914, 0.1914], ["O", "8c", 0.398, 0.398, 0.398], ["O", "24f", 0.0161, 0.3664, 0.7518]], "relaxed_in": "r²SCAN", "starting_structure": "a calculated one from the Materials Project"}, "values": {"mean_charges_e": {"Bi": 1.9, "Al": 2.54, "O": -1.27}, "charges_of_unlike_sites_e": {"O1": -1.24, "O2": -1.45, "O3": -1.22}, "mean_basin_volumes_Å3": {"Bi": 19.3, "Al": 3.6, "O": 14.1}}, "ground_state": {"method": "r²SCAN", "program": "our DFT code", "energy_above_hull_meV_per_atom": 31, "magnetic_order": "none"}, "notes_on_the_results": {"notes": ["The remaining notes are on the crystal's structure and ground state.", "The ground state's Fermi level lies about 0.1 eV below a gap of about 2.8 eV, with 1 hole between them for every 33 atoms. A functional without exact exchange, or a high symmetry, can spread out a carrier that the real crystal traps."]}, "run_times": {"this_property": ["Our DFT code, r²SCAN single point with Bader charges (33 atoms, 6×6×6 k-mesh): 26 s on 16 vCPUs (AMD EPYC)."]}}